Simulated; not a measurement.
{"formula": "Zr2Sb", "space_group": "I4/mmm", "property": "Mössbauer parameters", "of": {"nucleus": "121Sb"}, "method": {"name": "r²SCAN", "program": "dft", "known_error": "In our tests its isomer shifts missed 16 measured ones by 0.5 mm/s on average, and its quadrupole couplings missed 83 measured ones of various elements, three of them Sb's, by 10% in the median."}, "notes": ["The parameters are for atoms at rest. The coupling is eQVzz, for a tabulated quadrupole moment Q of −543 mb (Stone, IAEA, INDC(NDS)-0833, 2021).", "The isomer shift is against InSb, from the density at the nucleus by a straight line that is fitted to measured shifts. In our tests that line put InSb itself at +0.47 mm/s, and not at zero. How well it ranks similar crystals hasn't been tested.", "Spin–orbit coupling is left out, which can move the gradients at and beside Sb. In our tests it moved some heavy elements' by next to nothing, and Bi's in Bi₂Se₃ by over half."], "values": {"sites": {"Sb": {"isomer_shift_mm_per_s": 2.41, "quadrupole_coupling_mm_per_s": 0.82, "Vzz_1e21_V_per_m2": -1.86, "asymmetry": 0, "Vzz_axis": "along c (towards a neighbouring Zr)"}}}, "structure": {"cell": {"a": 4.134, "c": 15.932}, "sites": [["Zr", "4c", 0, 0.5, 0], ["Zr", "4e", 0, 0, 0.177], ["Sb", "4e", 0, 0, 0.3615]], "relaxed_in": "r²SCAN", "starting_structure": "a calculated one from the Materials Project"}, "ground_state": {"method": "r²SCAN", "program": "dft", "energy_above_hull_meV_per_atom": 0, "magnetic_order": "none"}, "notes_on_the_results": {"notes": ["By Löwdin's projections, Sb's valence shell holds 1.46 s and 3.77 p electrons, of which the p orbital along the axis of Vzz holds 1.27 electrons, and the two across it 1.25 each on average. These counts move charge from anions to cations, so they compare only between sites with like neighbours, and to about 0.03 electron. So small an imbalance says little about the gradient. In a few test crystals an s electron was worth about −19 mm/s of shift, and a p electron +1."]}, "run_times": {"this_property": ["r²SCAN single point with electric field gradients (6 atoms, 3,087 k-points): 6 s on 16 vCPUs (AMD EPYC).", "r²SCAN single point with electric field gradients (6 atoms, 1,600 k-points): 7 s on 4 vCPUs (AMD EPYC).", "r²SCAN single point (6 atoms, 800 k-points): 7 s on 4 vCPUs (AMD EPYC).", "Together these used 2.5 vCPU-minutes."]}}